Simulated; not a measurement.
{"formula": "La3Pd2Ag3", "space_group": "Cmcm", "property": "optical response and colour of a metal", "method": {"name": "r²SCAN", "program": "dft", "known_error": "In our tests on 21 metals, its reflectance near 633 nm missed the measured one by 4 percentage points in the median, but by 19 to 28 in copper, TiN and AuAl₂, and in an earlier test by 38 in VN."}, "notes": ["The spectrum is that of independent particles, without local fields or spin–orbit coupling. The free electrons' damping isn't calculated, but taken as 0.1 eV. The transitions between bands are smeared by 0.1 eV, and their lifetimes, which would smooth peaks and dips, are left out.", "A reflectance is a flat surface's at normal incidence, and the colour is that of its mirror reflection in daylight. They and ε are means over polarisations. The film is free-standing and has that mean ε, and the sunlight is AM1.5G. The sphere is far smaller than the wavelength, and a value for a range is a mean over photon energy.", "r²SCAN puts the filled d bands of Ag too high, so any transitions from them begin too low, in a true metal by some tenths of an eV. r²SCAN misplaces the f levels of La, so the transitions from or to them are unreliable.", "The lowest plasmon is taken as the first energy at which ε₁ rises through zero with an ε₂ under 2, or under 5 if that zero is sharp. The strongest peak of energy loss can lie far higher. Over 8 eV ε₁ often grazes zero, so the plasmon can be many eV wide, and another zero could have counted. Its energy hasn't been tested against measurement."], "values": {"unscreened_plasma_energy_of_free_electrons_eV": 2.81, "least_unscreened_plasma_energy_over_polarisations_eV": 2.08, "polarisation_of_plasmon_and_onset": "along a", "lowest_plasmon_eV": 10.44, "interband_onset_eV": null, "reflectance_percent": {"450 nm": 42, "550 nm": 50, "633 nm": 51, "650 nm": 51}, "permittivity_at_633_nm": {"ε1": -1.9, "ε2": 14}, "interband_ε2": {"0.5 eV": 70, "0.75 eV": 48, "1 eV": 34, "1.25 eV": 25, "1.5 eV": 18, "2 eV": 14, "3 eV": 9.9, "5 eV": 6.1}, "plasmonic_quality_−ε1/ε2_at_633_nm": 0.13, "colour_CIELAB": {"L*": 76, "a*": -1, "b*": 8, "C*": 8}, "sunlight_absorbed_by_an_opaque_piece_percent": 44, "daylight_through_a_10_nm_film_percent": 34, "width_of_hyperbolic_range_eV": 0.0, "absorption_of_a_small_sphere_in_water_um2_per_um3": {"400 to 700 nm": 22, "700 to 1350 nm": 7.0}, "mean_interband_ε2_from_800_to_2500_nm": 36}, "structure": {"cell": {"a": 4.179, "b": 10.548, "c": 17.684}, "sites": [["La", "4c", 0, 0.1681, 0.25], ["La", "8f", 0, 0.4344, 0.1031], ["Pd", "8f", 0, 0.2762, 0.6225], ["Ag", "4c", 0, 0.8843, 0.25], ["Ag", "8f", 0, 0.1451, 0.0269]], "relaxed_in": "r²SCAN", "starting_structure": "a calculated one from the Alexandria database"}, "ground_state": {"method": "r²SCAN", "program": "dft", "energy_above_hull_meV_per_atom": 31, "magnetic_order": "none"}, "notes_on_the_results": {"notes": ["The free electrons' plasma energy is 2.81 eV (3.3 along a, 2.1 along b and 2.9 along c). The plasmon is given for light polarised along a, where the crystal conducts best. That polarisation's ε₁ first rises through zero at 4.72 eV, but with an ε₂ of 5.4 that is too damped to count as a plasmon. The lowest zero that is sharp, or has little loss, is the plasmon at 10.44 eV.", "For light polarised along a, the ε₂ of the transitions between bands is already over 1 at 0.3 eV, the lowest energy that is looked at, so no onset is given. A clear window, in which it stays under 1 just above the plasmon, is looked for only where the plasmon lies under 5 eV.", "At 633 nm, depending on the polarisation, it reflects 58% along a, 48% along b and 48% along c, a contrast of 10 points.", "The absorption of a small sphere of it in water has no strong, clear peak between 0.5 and 5 eV, but rises to 72 μm² per μm³ by 5 eV. The sphere's plasmon needs ε₁ near −3.5 and a small ε₂.", "From 2.59 eV to 3.62 eV, ε₁ is negative for one polarisation and positive for another, and that is the widest of several such stretches. But to count as hyperbolic it has to be larger in size than ε₂ in both, and no such range is 0.05 eV wide. Within that stretch it comes nearest at 2.76 eV, where ε is −1.7 + 9.5i along a, 1.9 + 10i along b and 0.32 + 9.4i along c."]}, "run_times": {"this_property": ["r²SCAN single point with independent-particle optics (16 atoms, 192 k-points, 96-point k-mesh for the optics, 329 bands, k·p interpolation between the k-points): 2.2 min on 16 vCPUs (Intel Xeon)."]}}